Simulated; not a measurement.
{"formula": "YSc2Sn", "space_group": "Cmcm", "property": "electric field gradients and quadrupole couplings", "method": {"name": "r²SCAN", "program": "dft", "known_error": "In our tests on 74 crystals, none a known magnet or with a U, 83 quadrupole couplings lay typically 10% from the measured ones, but small ones can be far off, and in four salts with nearly degenerate d orbitals Fe's Mössbauer splittings were mostly 1.6 to 3 times too large."}, "notes": ["The gradients are for atoms at rest. Vzz is the tensor's principal value of largest size. A coupling is the size of eQVzz/h, for the isotope's tabulated quadrupole moment Q (Stone, IAEA, INDC(NDS)-0833, 2021). A site's number counts its element's sites in the structure's order.", "Spin–orbit coupling is left out, which can move the gradients at and beside Sn. In our tests it moved some heavy elements' by next to nothing, and Bi's in Bi₂Se₃ by over half.", "The gradients are those of the magnetic state, whose order, uneven filling of the orbitals or slight distortion can give a site a gradient or an asymmetry that the structure's symmetry forbids. Where it makes a site's atoms differ, the largest is given. An NQR line leaves out the hyperfine field of that order, which would split it.", "The remaining notes are on the crystal's structure and ground state.", "r²SCAN can give a metal moments that are too large, or that the real one lacks, and can choose the wrong order."], "caution": "Some of these results are doubtful; see the notes after them.", "values": {"sites": {"Y": {"Vzz_1e21_V_per_m2": -2.78, "asymmetry": 0.04}, "Sc1": {"Vzz_1e21_V_per_m2": -1.89, "asymmetry": 0.19, "Vzz_axis": "along b", "isotope": "45Sc", "quadrupole_coupling_size_MHz": 10.1, "highest_NQR_line_MHz": 2.15}, "Sc2": {"Vzz_1e21_V_per_m2": -1.4, "asymmetry": 0.7, "Vzz_axis": "along b", "isotope": "45Sc", "quadrupole_coupling_size_MHz": 7.43, "highest_NQR_line_MHz": 1.51}, "Sn": {"Vzz_1e21_V_per_m2": 0.78, "asymmetry": 0.55}}}, "structure": {"cell": {"a": 4.401, "b": 21.272, "c": 4.495}, "sites": [["Y", "4c", 0, 0.1898, 0.25], ["Sc", "4c", 0, 0.56, 0.25], ["Sc", "4c", 0, 0.945, 0.25], ["Sn", "4c", 0, 0.3401, 0.25]], "relaxed_in": "r²SCAN", "starting_structure": "a calculated one from the Alexandria database"}, "ground_state": {"method": "r²SCAN", "program": "dft", "energy_above_hull_meV_per_atom": 23, "magnetic_order": "antiferromagnetic"}, "notes_on_the_results": {"notes": ["At Y and Sn, a coarser mesh of k-points may change the gradient by up to a quarter, or by 0.04 × 10²¹ V/m² where it is small."]}, "run_times": {"this_property": ["r²SCAN single point with electric field gradients, 2 runs (16 atoms, spin-polarised): 70 s (210 k-points) and 2.7 min (480 k-points) on 16 vCPUs (AMD EPYC)."]}}